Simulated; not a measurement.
{"formula": "NaCr3Se3", "space_group": "P6_3/m", "property": "refractive index and optical absorption", "method": {"name": "r²SCAN by independent particles, moved to HSE06's gap, without excitons, local fields, phonons or spin–orbit coupling", "program": "dft", "known_error": "We have no test on magnets, and in our tests on 54 other crystals with direct gaps over 1.2 eV, it missed the refractive index measured below the gap by 3% on average."}, "notes": ["In a magnet one shift for all transitions is crude, and those within an ion's own shell, which colour many such crystals, are missing.", "HSE06 can open a false gap in a magnetic chalcogenide, pnictide or intermetallic compound of V, Cr, Fe, Co or Ni that is really a metal, or make a real gap far too wide: in one of our tests three times the measured one.", "The onsets share the error of HSE06's gap. In our tests on 44 magnetic insulators of 3d metals, HSE06 missed the measured gap, mostly an edge of absorption, by 0.7 eV on average, and was usually too wide.", "The remaining notes are on the crystal's structure and ground state.", "r²SCAN can choose the wrong magnetic order, or give one to a crystal that really has none.", "r²SCAN puts the magnetic metals Cr, Fe and Co too low in energy beside many of their compounds, so this crystal's energy above the hull may be too high."], "caution": "The crystal's structure or ground state is in some doubt; see the notes after the results.", "values": {"refractive_index_at_long_wavelengths": 2.92, "electronic_permittivity": 8.55, "refractive_index_at_589_nm": 2.81, "refractive_index_at_589_nm_by_polarisation": {"across c": 2.99, "along c": 2.55}, "birefringence_at_long_wavelengths": 0.429, "birefringence_at_589_nm": 0.447, "abbe_number": null, "onset_of_direct_absorption_at_1_per_μm_eV": 1.55, "onset_above_band_gap_eV": 0.01, "onset_of_direct_absorption_at_10_per_μm_eV": 1.72, "direct_absorption_at_589_nm_per_μm": 15, "efficiency_of_an_ideal_solar_cell_0.5_μm_thick_by_direct_absorption_percent": 31.2}, "structure": {"cell": {"a": 8.658, "c": 4.494}, "sites": [["Na", "2c", "1/3", "2/3", 0.25], ["Cr", "6h", 0.0496, 0.2194, 0.25], ["Se", "6h", 0.3716, 0.2888, 0.25]], "relaxed_in": "r²SCAN", "starting_structure": "a guess, made by putting other elements into another crystal's structure, and relaxing or resizing it with learned potentials"}, "ground_state": {"method": "r²SCAN", "program": "dft", "energy_above_hull_meV_per_atom": 78, "magnetic_order": "antiferromagnetic"}, "notes_on_the_results": {"notes": ["Every transition is moved up by 0.73 eV, which makes the least direct gap 1.55 eV, as in HSE06. That is also its band gap, to within 0.02 eV.", "The transition across r²SCAN's least direct gap, at M, is weak: its Kane energy 2|p|²/m is 0.15 eV, as a mean over polarisations (0.23 across c and 0.00 along c). The first transition at that point whose mean Kane energy is 1 eV or more lies 2.52 eV higher.", "Some polarisation reaches 1 per μm at 1.55 eV, and at 1.67 eV all of them do, a spread of 0.12 eV. By axis, it is first reached at 1.55 eV across c and 1.67 eV along c.", "Up to 9 eV, the mean ε₂, smoothed by 0.1 eV, has peaks of 6.2 at 1.9 eV, 8.6 at 3.0 eV, 9.0 at 5.2 eV and 5.8 at 7.5 eV.", "Light of 589 nm lies above the direct gap, so the index there is the real part of a complex one, which we haven't tested and which can change fast with the wavelength. The mean index doesn't rise from 656 nm to 486, where it is 3.46 and 3.19, so it has no Abbe number.", "Sunlight (AM1.5G) offers 27.6 mA/cm² above the band gap of 1.54 eV, of which a film 500 nm thick on a mirror, with no reflection at its front, absorbs 27.3. With only the radiative loss of a perfect absorber with that gap, a film's efficiency would be 31.2%.", "The remaining notes are on the crystal's structure and ground state.", "Without a U, the gap in r²SCAN of a compound with moments on an open d shell can be several times too narrow."]}, "run_times": {"this_property": ["HSE06 single point with band energies (14 atoms, 45 k-points, bands at 2 k-points, spin-polarised): 1.9 min on 16 vCPUs (Intel Xeon).", "r²SCAN single point with independent-particle optics (14 atoms, 225 k-points, 185 bands, k·p interpolation between the k-points, spin-polarised): 97 s on 16 vCPUs (Intel Xeon).", "r²SCAN single point with independent-particle optics (14 atoms, 225 k-points, 1 k-point for the optics, 51 empty bands, spin-polarised): 54 s on 16 vCPUs (Intel Xeon).", "Together these used 71 vCPU-minutes."]}}